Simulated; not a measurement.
{"formula": "AgMnP2S6", "space_group": "C2", "property": "band gap and magnetic moments under pressure", "method": {"name": "r²SCAN+rVV10, from cells of slightly less and more volume with the shape and atoms relaxed, at 0 K", "program": "dft", "known_error": "In our tests of r²SCAN on nine mostly stiff crystals without moments, the gap's dE/d ln V was on average 1.0 eV from the measured one and its dE/dP 7 meV per GPa, though a soft crystal's error per GPa can be many times that, and those tests say nothing of a magnet's slopes."}, "notes": ["Its molecules, chains or layers are only weakly bound to one another, so the modulus, and any slope per GPa, is rough.", "The remaining notes are on the crystal's structure and ground state.", "r²SCAN+rVV10 can choose the wrong magnetic order, or give one to a crystal that really has none."], "caution": "Some of these results are doubtful; see the notes after them.", "values": {"gap_slope_with_pressure_meV_per_GPa": -26.4, "gap_slope_with_log_volume_eV": 0.67, "least_direct_gap_slope_with_log_volume_eV": 0.04, "log_moment_slope_with_log_volume": 0.27, "hydrostatic_bulk_modulus_GPa": 25.4}, "structure": {"cell": {"a": 5.968, "b": 10.615, "c": 6.728, "beta": 104.98}, "sites": [["Ag", "2a", 0, 0, 0], ["Mn", "2a", 0, 0.6768, 0], ["P", "4c", 0.0562, 0.3384, 0.1695], ["S", "4c", 0.2208, 0.5032, 0.2541], ["S", "4c", 0.2351, 0.6829, 0.7574], ["S", "4c", 0.2421, 0.3199, 0.7429]], "relaxed_in": "r²SCAN+rVV10", "starting_structure": "a calculated one, made by putting other elements into a structure from the Materials Project or the Crystallography Open Database and relaxing it with the learned potential PET-OMat"}, "ground_state": {"method": "r²SCAN+rVV10", "program": "dft", "energy_above_hull_meV_per_atom": 9, "band_gap_eV": 0.1, "magnetic_order": "antiferromagnetic"}, "notes_on_the_results": {"notes": ["With 1% less and more volume (steps of 0.01 in ln V), and the shape and atoms relaxed, in the same magnetic order, the pressure changes by +0.27 and −0.24 GPa, which is a bulk modulus of 25.4 GPa. Each 1% of volume changes a by 0.13%, b by 0.16% and c by 0.65%, and the angles too.", "The r²SCAN+rVV10 gap changes by −6 meV when squeezed and by +7 meV when stretched, so dE/d ln V is 0.67 eV and dE/dP is −26.4 meV per GPa.", "The least direct gap changes by 0 meV when squeezed and by +1 meV when stretched, so its dE/d ln V is 0.04 eV and its dE/dP is −1.5 meV per GPa.", "The integral of the spin density's size, which is 0.47 μB per atom, changes by −0.30% when squeezed and by +0.25% when stretched, so d ln m/d ln V is 0.27.", "In this method a strain lowers the structure's energy, so it is mechanically unstable, and these results are for it with its symmetry kept.", "A slope of under 1 eV in the volume is within the method's error, so even its sign is unsure.", "The remaining notes are on the crystal's structure and ground state.", "Calculated moments can open a gap as narrow as this crystal's in one that is really a metal, as r²SCAN's do in TaSe₂, though a real gap may also be wider."]}, "run_times": {"this_property": ["r²SCAN+rVV10 relaxation in a fixed cell, 7 runs (20 atoms, 120 k-points, spin-polarised): from 41 s (2 steps) to 2.0 min (7 steps) on 16 vCPUs (AMD EPYC), summing to 9.0 min.", "r²SCAN+rVV10 single point with band energies, 3 runs (20 atoms, 120 k-points, bands at 119 k-points, spin-polarised): 62 to 80 s each on 16 vCPUs (AMD EPYC), summing to 3.5 min.", "Together these used 3.3 vCPU-hours."]}}